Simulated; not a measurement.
{"material": "amorphous Si₅₄B₂₁Al₁₆Y₉ oxynitride with 47% N", "nominal_atomic_percent": {"Al": 6.58, "B": 8.63, "N": 27.68, "O": 31.22, "Si": 22.19, "Y": 3.7}, "how_its_cells_were_made": "The learned potential PET-MAD-S 1.6 cooled 6 melts of about 101 atoms (starting temperature 3900 to 4300 K) at 110 to 120 K/ps, with its pressure corrected to DFT's, to 45% of their starting temperature, and then to 300 K in a few ps. VASP, in r²SCAN+rVV10 without spin, then relaxed each glass's atoms and volume at 0 K. Springs kept the hot anions from pairing. So fast a quench leaves more disorder than a real glass has, and the composition may really crystallise or unmix.", "caution": "Some of these results are doubtful; see the notes after them.", "cell": "Number 4 of 6. One cell's values scatter about the glass's.", "atoms_in_the_cell": {"Al": 6, "B": 9, "N": 28, "O": 31, "Si": 23, "Y": 3}, "structure": {"method": "A learned potential's quench, last relaxed in r²SCAN+rVV10 by our DFT code.", "cubic_cell_side_angstrom": 10.638, "positions_angstrom": {"Al": [[9.11, 3.44, 3.47], [7.59, 5.16, 1.71], [3.84, 3.77, 0.77], [7.19, 8.43, 4.94], [9.95, 9.83, 6.6], [0.06, 9.47, 0.81]], "B": [[7.37, 1.8, 4.41], [1.22, 1.09, 7.29], [2.77, 10.06, 0.1], [5.68, 6.98, 6.47], [10.13, 4.54, 6.01], [9.65, 5.34, 8.11], [7.36, 0.69, 2.06], [4.35, 8.34, 10.25], [1.37, 5.28, 7.41]], "N": [[10.04, 4.82, 4.47], [2.62, 0.84, 0.48], [0.47, 5.13, 8.52], [10.33, 7.6, 4.07], [9.11, 4.46, 6.98], [4.06, 7.9, 0.99], [2.28, 0.85, 3.5], [2.52, 6.16, 7.42], [7.65, 0.29, 0.88], [4.48, 10.58, 4.91], [4.16, 1.8, 8.97], [2.35, 3.5, 10.22], [1.85, 9.13, 0.55], [1.27, 6.8, 1.89], [10.27, 2.8, 9.8], [8.63, 9.5, 5.28], [8.87, 6.35, 8.71], [10.11, 7.81, 0.08], [9.12, 6.06, 2.16], [3.8, 2.68, 2.19], [2.06, 6.41, 4.63], [10.42, 0.9, 7.35], [5.91, 8.37, 6.26], [3.92, 9.66, 9.9], [6.83, 0.98, 3.33], [4.84, 7.07, 9.52], [10.45, 9.94, 2.64], [0.93, 4.55, 6.24]], "O": [[6.64, 2.38, 5.43], [6.47, 6.21, 0.87], [7.77, 6.71, 4.53], [2.15, 0.99, 6.31], [0.46, 9.96, 5.05], [4.6, 6.33, 5.83], [3.18, 8.46, 6.11], [4.29, 4.69, 8.57], [4.39, 10.32, 7.41], [2.36, 6.48, 10.05], [7.5, 4.22, 3.22], [9.68, 2.88, 1.95], [8.07, 8.98, 9.51], [3.73, 2.58, 4.97], [8.74, 2.11, 4.55], [10.61, 4.87, 0.43], [8.05, 4.18, 0.28], [6.28, 0.13, 9.15], [4.53, 0.05, 2.21], [6.25, 9.01, 3.57], [6.53, 6.06, 6.97], [2.16, 8.81, 3.48], [1.56, 1.33, 8.66], [1.97, 3.92, 3.63], [5.37, 3.61, 10.53], [4.64, 4.68, 3.84], [10.09, 8.68, 7.9], [6.47, 3.36, 8.16], [8.5, 1.03, 8.97], [3.94, 5.38, 1.3], [10.37, 0.04, 10.25]], "Si": [[1.24, 4.92, 4.62], [2.65, 1.9, 9.78], [9.35, 7.95, 9.18], [3.28, 1.11, 2.06], [9.48, 3.49, 0.5], [1.33, 7.43, 3.48], [3.47, 6.12, 8.88], [10.37, 6.49, 1.1], [4.55, 9.38, 6.13], [9.81, 9.26, 4.1], [7.69, 10.52, 9.89], [10.2, 1.16, 9.14], [0.83, 4.11, 9.79], [4.9, 6.48, 0.7], [1.25, 10.18, 3.55], [4.72, 0.15, 8.88], [9.21, 6.35, 3.83], [5.07, 3.25, 8.99], [2.37, 7.53, 0.75], [5.48, 10.41, 3.51], [3.16, 1.07, 5.01], [3.59, 3.52, 3.63], [3.05, 6.86, 5.94]], "Y": [[6.28, 4.69, 5.1], [8.19, 2.37, 7.09], [6.85, 5.56, 9.07]]}}, "density": {"method": "The volume that VASP's r²SCAN+rVV10 gave after the learned potential's quench.", "known_error": "It was 4% from the measured density (root mean square) in 45 oxide glasses and dense films.", "g_per_cm3": 2.84}, "thermal_conductivity": {"method": "Calculated by the harmonic theory of Allen and Feldman, in r²SCAN+rVV10 without spin, by our plane-wave PAW DFT code. That relaxed the cell's atoms again at its volume, to 0.003 eV/Å, and found its force constants by perturbation theory, at 500 eV and Γ. They were interpolated to 4×4×4 wavevectors, with the long-ranged forces of the Born charges. A mode's diffusivity sums its couplings to the others by the heat flux, and we gave that sum's delta function a Gaussian's standard deviation of 1.7 meV, which is four spacings of the lower half of the modes. The modes have Bose–Einstein statistics, and the structure is frozen at every temperature. Anharmonicity, the long free paths of sound waves, any electrons' heat and a film's interfaces are left out.", "known_error": "It usually reads low, and it failed its check on films. For about 55 bulk oxide glasses at room temperature, it gave a median 0.8 of the measured value, and 0.65 to 1.1 for eight in ten. About a quarter of those were measured as diffusivities, which we multiplied by our own heat capacities. For 19 oxide and nitride films the median was 0.8 too, but that range was 0.5 to 1.6, and it predicted the changes between one laboratory's films no better than assuming none. In–Zn and In–Ga–Zn oxides read 0.45 to 0.75, and no oxide of Hf or Zr could be checked. Other temperatures are nearly unchecked, and the cold values can be much lower still, as Si₃N₄'s was at 100 K.", "at_300_k_w_per_m_k": 0.97, "along_x_y_and_z_at_300_k_w_per_m_k": [0.894, 0.989, 1.03], "by_temperature_w_per_m_k": {"100 K": 0.417, "150 K": 0.622, "200 K": 0.774, "250 K": 0.886, "300 K": 0.97, "400 K": 1.09, "500 K": 1.16, "600 K": 1.2}}, "dielectric_response": {"method": "Perturbation theory in r²SCAN+rVV10 by our DFT code, on a shifted 2×2×2 mesh, with the ions' part from the harmonic modes at Γ. One soft mode can dominate that part in a cell.", "known_error": "These weren't themselves checked against measurements. In 356 oxide cells both constants were a median 2% above those of a method in VASP, whose static constant erred by about 25% against measured oxides. That one was 1.6 to 1.8 times too high for five of nine films with much La or Zr, and only 0.4 to 0.6 of the four highest measured constants, those of Nb₂O₅, SrTa₂O₆, LaLuO₃ and a bismuth borate.", "electronic_dielectric_constant": 3.14, "static_dielectric_constant": 6.7, "mean_born_charges_e": {"Al": 2.71, "B": 1.95, "N": -2.15, "O": -1.89, "Si": 3.22, "Y": 3.7}}, "notes_on_the_results": {"caution": ["In this cell, as last relaxed in r²SCAN+rVV10 by our DFT code, boron has only two neighbours within 2 Å at 1 of 9 sites. The learned potential's fast quench often leaves such atoms, which a real glass needn't have. In r²SCAN+rVV10, cells with them typically have a harmonic mode at 1,800 to 2,100 cm⁻¹, which cells without them lack."]}, "run_times": ["r²SCAN+rVV10 relaxation, perturbation theory with a field and Allen–Feldman sums in our DFT code (100 atoms): 406 s on 16 vCPUs (AMD EPYC)."]}